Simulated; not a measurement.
{"formula": "CuAuSe3S", "space_group": "P2_1/m", "property": "band gap", "method": {"name": "HSE06, without phonons or spin–orbit coupling, but for the values that name the coupling", "program": "dft", "known_error": "In our tests on 80 compounds of Cu or Ag, HSE06 missed the measured gap by 0.35 eV on average, and was usually too narrow."}, "notes": ["HSE06's band edges were sought on its k-mesh, at points where the ground state's bands lie at or near their edges, and where its own levels pointed to a narrower gap. So a place that symmetry doesn't fix is usually taken from those bands, and is only rough.", "The change that spin–orbit coupling makes to the gap is from HSE06 made self-consistent with it.", "Coordinates of k are in the reciprocal axes of the conventional cell."], "values": {"band_gap_eV": 0.6, "gap_type": "indirect", "valence_top_at": "zone-boundary point k = (0.5, 0, −0.5)", "conduction_bottom_at": "Γ", "least_direct_gap_eV": 1.2, "least_direct_gap_at": "near k = (0, 0.17, 0)", "band_gap_with_spin_orbit_eV": 0.62, "least_direct_gap_with_spin_orbit_eV": 1.22}, "structure": {"cell": {"a": 4.494, "b": 7.297, "c": 8.041, "beta": 94.96}, "sites": [["Cu", "2e", 0.4657, 0.25, 0.3482], ["Au", "2a", 0, 0, 0], ["Se", "2e", 0.6512, 0.25, 0.0718], ["Se", "4f", 0.1083, 0.5054, 0.3091], ["S", "2e", 0.5886, 0.25, 0.6279]], "relaxed_in": "r²SCAN", "starting_structure": "a calculated one from the Open Quantum Materials Database"}, "ground_state": {"method": "r²SCAN", "program": "dft", "energy_above_hull_meV_per_atom": 39, "band_gap_eV": 0.2, "band_gap_with_spin_orbit_eV": 0.21, "magnetic_order": "none"}, "run_times": {"this_property": ["HSE06 single point with band energies, 2 runs (12 atoms): 18 s (16 k-points, bands at 2 k-points) and 44 s (72 k-points, bands at 6 k-points) on 16 vCPUs (AMD EPYC).", "HSE06 single point (12 atoms, 72 k-points): 39 s on 16 vCPUs (AMD EPYC).", "HSE06+SOC single point with band energies (12 atoms, 16 k-points, bands at 2 k-points): 74 s on 32 vCPUs (AMD EPYC).", "Together these used 66 vCPU-minutes."]}}